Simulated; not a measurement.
{"formula": "Ge2SiAs3", "space_group": "C2/m", "property": "point defect", "of": {"defect": "C on As's site", "site": ["As", "4i", 0.0385, 0, 0.3313]}, "method": {"name": "HSE06 supercell at one k-point, with the atoms held where r²SCAN+rVV10 left them after a search in PBEsol, and corrected for its size", "program": "VASP 6.6.1, with our DFT code for the band gap and the permittivities, our DFT code for the step to the valence-band top, and pydefect 0.10.1 for the correction", "known_error": "Only two deep acceptors' levels were checked, which were 0.06 and 0.13 eV deeper than measured. Any check of this hybrid's levels against measurement, here or in the notes, used r²SCAN's step from the supercell's highest filled level to the valence-band top. None was repeated with the hybrid's own step, which is used here. That step is calculated in our DFT code, and is taken to be the same in VASP."}, "notes": ["Charges from +1 to −1 were calculated, in a supercell of 48 atoms whose images lie 9.8 Å apart. There, at one mean-value k-point, away from Γ, VASP relaxed nine defect structures with PBEsol, and then, with r²SCAN+rVV10, the best at each charge that the defect held. A relaxation stops, often at its first step in the second functional, once it is predicted to gain under 4 meV more in the first or 8 meV in the second, and that gain is counted. One that runs out of steps may have up to 50 meV left. The size correction (after Kumagai and Oba) uses a static permittivity of 10.0 to 13.4 by axis. Of three sites it is on the one that is lowest at a charge of −1, by 0.16 and 0.71 eV in PBEsol. Its other charges were started only there, and on another site its levels may differ.", "Only the nearest neighbours are listed, so longer bonds may be left out.", "A shallow level's depth isn't the hybrid's own, since the model takes its mass and permittivity from the study in r²SCAN."], "caution": "The crystal's structure or ground state is in some doubt; see the notes after the results.", "values": {"host_band_gap_eV": 1.1, "stable_charges": [0, -1], "transition_levels": [{"charges": "0/-1", "above_valence_band_eV": 0.04, "below_conduction_band_eV": 1.06, "kind": "shallow acceptor"}]}, "structure": {"cell": {"a": 16.115, "b": 3.741, "c": 9.607, "beta": 104.11}, "sites": [["Ge", "4i", 0.0685, 0, 0.0895], ["Ge", "4i", 0.2598, 0, 0.7049], ["Si", "4i", 0.371, 0, 0.5799], ["As", "4i", 0.0385, 0, 0.3313], ["As", "4i", 0.3406, 0, 0.3256], ["As", "4i", 0.3428, 0, 0.9547]], "relaxed_in": "r²SCAN+rVV10", "starting_structure": "a calculated one, made by putting other elements into a structure from the Materials Project or the Crystallography Open Database and relaxing it with the learned potential PET-OMat"}, "ground_state": {"method": "r²SCAN+rVV10", "program": "our DFT code", "energy_above_hull_meV_per_atom": 4, "magnetic_order": "none"}, "notes_on_the_results": {"notes": ["VASP then ran HSE06 on two of the defect's structures and on the perfect cell, with the atoms held. Those are the states that were stable in r²SCAN or might become so, and the hybrid hasn't tested any other charge. The valence-band top is the perfect cell's highest level, moved by HSE06's own step from its k-point to the true top, and the gap of 1.1 eV is HSE06's by our DFT code. The step from the perfect cell's highest filled level to the valence-band top is 0.62 eV, by two HSE06 runs in our DFT code on r²SCAN+rVV10's structures: the perfect supercell at its one k-point, and the crystal's own cell on a k-mesh. Having only one k-point shifts that level, usually downwards through the exact exchange, and counting the step from it cancels that error.", "As the Fermi level rises through the gap, the defect's charge goes from 0 to −1. (0/−1) is shallow: no deeper state of its hole was found, and a hydrogen-like model with a calculated band mass of 0.41 free-electron masses binds it by roughly 0.038 eV. No positive state was found to be stable in the gap.", "Counting from the valence-band top, the study from r²SCAN+rVV10's energies, in the same gap, has (0/−1) shallow, about 0.038 eV from the valence-band top by a hydrogen-like model.", "At a charge of −1, it has 2 Si at 1.84 Å and 1 Ge at 1.98 Å, where As had 2 Si at 2.40 Å and 1 Ge at 2.49 Å, and lies 0.8 Å off the site.", "The remaining notes are on the crystal's structure and ground state.", "At its size, the gap in r²SCAN+rVV10 is typically 20 to 40% too narrow, by our tests, and can be under half the real one."]}, "run_times": {"this_property": ["Our DFT code, r²SCAN single point, 2 runs (12 atoms): 9 s (36 k-points) and 20 s (144 k-points) on 4 vCPUs (AMD EPYC).", "Our DFT code, r²SCAN single point with band energies (12 atoms, 96 k-points, bands at 140 k-points): 13 s on 16 vCPUs (AMD EPYC).", "Our DFT code, r²SCAN single point with band energies, 2 runs (12 atoms, 96 k-points): 17 s (bands at 14 k-points) and 18 s (bands at 15 k-points) on 4 vCPUs (AMD EPYC).", "Our DFT code, HSE06 single point with band energies (12 atoms, 60 k-points, bands at 6 k-points): 4.5 min on 16 vCPUs (Intel Xeon).", "Our DFT code, r²SCAN single point with band energies (12 atoms, 81 k-points, bands at 4 k-points): 16 s on 4 vCPUs (Intel Xeon).", "Our DFT code, r²SCAN DFPT Γ-point phonons, permittivity and Born charges with their ground state (12 atoms, 96 k-points, 432-point k-mesh for the density and further k-points of its own for the field's response): 5.2 min on 16 vCPUs (Intel Xeon).", "pydefect, finite-size charge corrections, 10 runs: 2 to 4 s each on 4 vCPUs (AMD EPYC), summing to 28 s.", "Our DFT code, HSE06 single point of the perfect supercell for the step to the valence-band top (48 atoms, 1 k-point): 43 s on 16 vCPUs (Intel Xeon).", "Our DFT code, HSE06 single point with band edges for the step to the valence-band top (12 atoms, 84 k-points): 20 s on 16 vCPUs (Intel Xeon).", "Its runs, timed or not, include those on the perfect crystal, and the semilocal search for the defect's structures."]}}